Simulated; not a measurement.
{"formula": "Li4PtGeO6", "space_group": "C2", "property": "spin–orbit splittings at the band edges", "method": {"name": "r²SCAN with spin–orbit coupling", "program": "dft", "known_error": "In our tests on 11 semiconductors with no atom heavier than tellurium, r²SCAN's split-off energies were typically 5% under the measured ones (in Carrier and Wei, arXiv:cond-mat/0403409), while its gaps are usually too narrow, and its spin splittings have had only one test against measurement (Sakano et al., arXiv:1205.3005)."}, "notes": ["The bands, and so the gap, were made self-consistent with spin–orbit coupling, with no atom moved.", "Coordinates of k are in the reciprocal axes of the conventional cell.", "The remaining notes are on the crystal's structure and ground state.", "In our tests on compounds of Rh, Ir, Pd, Pt or Au with oxygen or a halogen, the gap in r²SCAN was typically 30 to 50% narrower than HSE06's, which may itself be too wide."], "values": {"r²SCAN_gap_without_the_coupling_eV": 2.97, "r²SCAN_gap_with_the_coupling_eV": 2.94, "valence_top_at": "near k = (0.02, 0.98, 0.04)", "conduction_bottom_at": "near k = (0.1, 0.98, 0.42)", "valence_spin_splitting_meV": 26, "valence_spin_splitting_coefficient_α_eV_Å": 0.19, "conduction_spin_splitting_meV": 28, "conduction_spin_splitting_coefficient_α_eV_Å": 0.13}, "structure": {"cell": {"a": 5.072, "b": 8.783, "c": 5.052, "beta": 109.72}, "sites": [["Li", "2a", 0, 0, 0], ["Li", "2a", 0, 0.324, 0], ["Li", "2a", 0, 0.6615, 0], ["Li", "2b", 0, 0.162, 0.5], ["Pt", "2b", 0, 0.4951, 0.5], ["Ge", "2b", 0, 0.8289, 0.5], ["O", "4c", 0.2234, 0.6701, 0.7294], ["O", "4c", 0.2353, 0.834, 0.2752], ["O", "4c", 0.2408, 0.9811, 0.7281]], "relaxed_in": "r²SCAN", "starting_structure": "a calculated one from the Open Quantum Materials Database"}, "ground_state": {"method": "r²SCAN", "program": "dft", "energy_above_hull_meV_per_atom": 0, "magnetic_order": "none"}, "notes_on_the_results": {"notes": ["Without the coupling, the valence edge at the zone-boundary point k = (0, 1, 0) has three levels within 917 meV. With it, the second pair of levels there lies 469 meV lower than the first, and the third 1.08 eV lower. The closest fit to one threefold level has a split-off energy of 490 meV. That doesn't count as a value, since levels so far apart may be unrelated, and fit by chance.", "Without the coupling, the conduction edge isn't a threefold level that lies clear of the other bands, so it gets no split-off energy.", "Spins at the valence edge: the band's two branches lie 26 meV apart. The edge lies 0.071 Å⁻¹ from the zone-boundary point k = (0, 1, 0), where time reversal makes them meet, and 6.9 meV higher than the band there. Near that point they part by 2αk, with a linear coefficient α of 0.19 eV Å roughly along [1 0 2] and next to nothing across it. The spins keep mostly to one axis, roughly along [1 0 0]. Their component along it makes up 97% of their squared length, with each direction of k weighted by its splitting squared. Rashba's pattern makes up 42% of the spins' squared length, with the same weights.", "Spins at the conduction edge: the band's two branches lie 28 meV apart. The edge lies 0.145 Å⁻¹ from the zone-boundary point k = (0, 1, 0.5), where time reversal makes them meet, and 10 meV lower than the band there. Near that point they part by 2αk, with a linear coefficient α of 0.13 eV Å along [1 0 0] and next to nothing across it. The spins keep mostly to one axis, along [2 0 −1]. Their component along it makes up 97% of their squared length, with each direction of k weighted by its splitting squared. Rashba's pattern makes up 8% of the spins' squared length, with the same weights."]}, "run_times": {"this_property": ["r²SCAN+SOC single point with band energies (12 atoms, 100 k-points, with a search for the band edges over many further k-points): 14 s on 16 vCPUs (AMD EPYC)."]}}